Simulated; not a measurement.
{"formula": "ZnInGaO4", "space_group": "R3m", "property": "Raman spectrum", "method": {"name": "harmonic modes at Γ, from force constants, Born charges and Raman tensors by perturbation theory in r²SCAN, with Placzek's formula for a powder's areas at 532 nm and 300 K, off resonance", "program": "The DFT code, with our own scripts for the modes, their symmetries and their areas", "known_error": "In our tests on 40 insulators, half of 110 measured Raman lines were met within 1.4%, and nine in ten within 7%; the line of largest area was the one that is measured strongest in 8 of 10 crystals (whose spectra we took from memory), and no efficiency was set against a measured one."}, "notes": ["Strongest means of largest area. Widths aren't calculated, and a narrow line may stand taller.", "Stability away from Γ wasn't calculated.", "The remaining notes are on the crystal's structure and ground state.", "The gap of an oxide of Zn, Cd, In or tetravalent Sn in r²SCAN is often half the real one."], "caution": "Some of these results are doubtful; see the notes after them.", "values": {"lines_allowed_by_symmetry": 12, "strongest_line_cm-1": 595, "strongest_line_percent_of_area": 46, "strongest_line_efficiency_1e-9_per_cm_per_sr": 40, "total_efficiency_1e-9_per_cm_per_sr": 86, "lines": [{"frequency_cm-1": 90, "symmetry": "E", "area_percent_of_strongest": 5, "kinetic_energy_and_motion": "In 43%, Zn 37%"}, {"frequency_cm-1": 138, "symmetry": "E", "area_percent_of_strongest": 9, "kinetic_energy_and_motion": "Ga 55%, Zn 31%"}, {"frequency_cm-1": 192, "symmetry": "A1", "area_percent_of_strongest": 12, "kinetic_energy_and_motion": "O 35%, In 34%, Ga 27%"}, {"frequency_cm-1": 225, "symmetry": "A1", "area_percent_of_strongest": 6, "kinetic_energy_and_motion": "Zn 69%, In 24%"}, {"frequency_cm-1": 339, "symmetry": "A1", "area_percent_of_strongest": 6, "kinetic_energy_and_motion": "O 55%, Ga 45%"}, {"frequency_cm-1": 350, "symmetry": "E", "area_percent_of_strongest": 15, "kinetic_energy_and_motion": "O 91%"}, {"frequency_cm-1": 375, "symmetry": "E", "area_percent_of_strongest": 10, "kinetic_energy_and_motion": "O 90%"}, {"frequency_cm-1": 595, "symmetry": "A1", "area_percent_of_strongest": 100, "kinetic_energy_and_motion": "O 94%"}, {"frequency_cm-1": 648, "symmetry": "A1", "area_percent_of_strongest": 53, "kinetic_energy_and_motion": "O 95%; stretches Ga–O"}], "other_lines_cm-1": [423, 505, 558], "optical_modes_by_where_symmetry_allows_them": {"Raman and infrared": "6A1 + 6E"}, "mean_electronic_permittivity": 4.08}, "measured": ["Measured on InGaZnO4 (phase not stated): electronic permittivity 3.6."], "structure": {"cell": {"a": 3.311, "c": 25.763}, "sites": [["Zn", "3a", 0, 0, 0], ["In", "3a", 0, 0, 0.2157], ["Ga", "3a", 0, 0, 0.4316], ["O", "3a", 0, 0, 0.0978], ["O", "3a", 0, 0, 0.3553], ["O", "3a", 0, 0, 0.5074], ["O", "3a", 0, 0, 0.9235]], "relaxed_in": "r²SCAN", "starting_structure": "a calculated one from the Materials Project"}, "ground_state": {"method": "r²SCAN", "program": "dft", "energy_above_hull_meV_per_atom": 22, "magnetic_order": "none"}, "notes_on_the_results": {"notes": ["Of the 12 lines, 9 are described in full. What is described has about 99% of the area, and takes in the 8 strongest.", "With a least direct gap of only 1.77 eV in r²SCAN, the Raman strengths are rough, and in our test a gap of 1.2 eV gave ZnO the wrong strongest line. They grow fast as a gap narrows, so any error in the gap shows in them, and a laser of 2.33 eV that is near the real gap, or above it, gives other strengths, by resonance.", "Polar modes are given at their transverse frequencies, with only the Raman area that is scattered near those. Their longitudinal and oblique waves scatter at other frequencies, up to 664 cm⁻¹, and are left out of the lines, the total and the shares."]}, "run_times": {"this_property": ["r²SCAN DFPT Γ-point phonons, permittivity and Born charges with their ground state (7 atoms, 256 k-points, 256-point k-mesh for the field's response in a reduced basis): 5.9 min on 16 vCPUs (Intel Xeon).", "r²SCAN DFPT Raman tensors and χ⁽²⁾ with their ground state (7 atoms, 121 k-points, 864-point k-mesh for the field's response in a reduced basis): 28 min on 16 vCPUs (AMD EPYC).", "Together these used 9.0 vCPU-hours."]}}